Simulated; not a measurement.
{"formula": "YSe2", "space_group": "Immm", "property": "band gap", "method": {"name": "HSE06, without phonons or spin–orbit coupling, but for the values that name the coupling", "program": "dft", "known_error": "In our tests on 27 semiconductors to which it gave under 1 eV, HSE06 missed the measured gap by 0.2 eV on average."}, "notes": ["HSE06's band edges were sought on its k-mesh, at points where the ground state's bands lie at or near their edges, and where its own levels pointed to a narrower gap. So a place that symmetry doesn't fix is usually taken from those bands, and is only rough.", "Coordinates of k are in the reciprocal axes of the conventional cell."], "values": {"band_gap_eV": 0.9, "gap_type": "indirect", "valence_top_at": "zone-boundary point k = (0, 0, 1)", "conduction_bottom_at": "near k = (0, 0.5, 0)", "least_direct_gap_eV": 1.49, "least_direct_gap_at": "near k = (0, 0.48, 0)", "band_gap_with_spin_orbit_eV": 0.89}, "structure": {"cell": {"a": 4.062, "b": 5.643, "c": 13.27}, "sites": [["Y", "4i", 0, 0, 0.3496], ["Se", "4g", 0, 0.2878, 0], ["Se", "4j", 0.5, 0, 0.2057]], "relaxed_in": "r²SCAN+rVV10", "starting_structure": "a calculated one from the Materials Project"}, "ground_state": {"method": "r²SCAN+rVV10", "program": "dft", "energy_above_hull_meV_per_atom": 41, "band_gap_eV": 0.38, "magnetic_order": "none"}, "notes_on_the_results": {"notes": ["The gap with spin–orbit coupling is HSE06's, less the 0.01 eV that the coupling takes from the gap in r²SCAN on this structure.", "The remaining notes are on the crystal's structure and ground state.", "Another structure of this formula, one built by analogy with a form of PmSe₂, in space group P2_1/c, lies 29 meV per atom below the crystal."]}, "run_times": {"this_property": ["HSE06 single point with band energies (6 atoms, 135 k-points, bands at 8 k-points): 18 s on 16 vCPUs (AMD EPYC).", "r²SCAN single point, 2 runs (6 atoms): 5 s (64 k-points) and 8 s (240 k-points) on 4 vCPUs (Intel Xeon 6975P-C).", "r²SCAN single point with band energies, 3 runs (6 atoms, 160 k-points): from 5 s (bands at 15 k-points) to 26 s (bands at 165 k-points) on 4 vCPUs (Intel Xeon), summing to 37 s.", "r²SCAN+SOC single point with band energies (6 atoms, 96 k-points, with a search for the band edges over many further k-points): 9 s on 16 vCPUs (AMD EPYC).", "Together these used 11 vCPU-minutes.", "Of these, the runs added for a study of the band edges with spin–orbit coupling (methods run: r²SCAN, r²SCAN+SOC) used 5.7 vCPU-minutes.", "A calculation may also rest on runs that weren't added for it."]}}